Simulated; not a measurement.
{"formula": "Ca2Pd2ZnGa", "space_group": "Ibam", "property": "orbital make-up of the electronic states", "method": {"name": "r²SCAN, with Löwdin's projections of the states", "program": "our DFT code", "known_error": "In our tests on 61 crystals, our DFT code and VASP agreed within 0.05 eV on a centre and 1 point on a share nine times in ten, but another choice of orbitals often changes a share by 10 to 60% of itself, and typically moves a centre by 0.1 eV, or by 0.3 for an early metal's d and 0.7 for a metal's p."}, "notes": ["Our DFT code projects the states on free atoms' orbitals, made orthogonal by Löwdin's method, and our own script averages over energy, so counts and shares are approximate.", "A shell's centre is the mean energy of the middle 80% of its filled states, over all its element's atoms, and its marks are the means around their 10% and 90% points. Its count includes its share of the bonds, so a formally empty shell has one too.", "In our tests against measurement (in arXiv:1505.05245 and arXiv:2007.11150), r²SCAN put the d states of Zn and Cd 1.6 to 3.2 eV too high.", "Energies are from the Fermi level, and states are counted down to −12 eV, or −17 for Zn 3d, Ga 4s and Ga 4p. A shell may have gaps between its marks, so its centre is a mean and needn't be a level. Weight in a distant band can pull a mark far out, and the centre too.", "Densities of states are of both spins, and are converged to about 5%, except beside narrow peaks and in dips. Those at the Fermi level are averaged over about 0.1 eV, so beside a steep edge they take in its tail.", "The rest of the states lies in shells that aren't named, such as most elements' outer s, or in no orbital, as between the atoms. Most metals' empty p shells aren't projected on, so their neighbours' counts and shares take in part of that weight.", "The empty d shell of Ca is projected on for the shares, and not for the counts.", "The d shell of Ca is wide enough to take in part of the neighbours' states, so its weight at the Fermi level can be too high."], "values": {"filled_shells": {"Pd 4d": {"electrons_per_atom": 9.5, "centre_eV": -3.24, "lower_mark_eV": -4.4, "upper_mark_eV": -2.4}, "Zn 3d": {"electrons_per_atom": 10.0, "centre_eV": -7.4, "lower_mark_eV": -7.6, "upper_mark_eV": -7.1}, "Ga 4s": {"electrons_per_atom": 1.4, "centre_eV": -6.31, "lower_mark_eV": -8.8, "upper_mark_eV": -1.1}, "Ga 4p": {"electrons_per_atom": 2.5, "centre_eV": -3.13, "lower_mark_eV": -6.5, "upper_mark_eV": -0.4}}, "states_at_the_fermi_level_per_eV_per_atom": 0.49, "mean_states_per_eV_per_atom_in_ranges_from_the_fermi_level": {"−1.5 to 0 eV": 0.38, "−0.3 to 0 eV": 0.44, "0 to 0.3 eV": 0.49, "0 to 1.5 eV": 0.49}, "shares_at_the_fermi_level_percent": {"Ca 3d": 30, "Ga 4p": 22, "Pd 4d": 11, "Ga 4s": 3, "the rest": 34}, "states_at_the_fermi_level_per_eV_per_atom_of_its_element": {"Ca 3d": 0.45, "Pd 4d": 0.16, "Zn 3d": 0.008, "Ga 4s": 0.077, "Ga 4p": 0.64}}, "structure": {"cell": {"a": 6.023, "b": 13.905, "c": 6.056}, "sites": [["Ca", "8j", 0.2467, 0.1701, 0], ["Pd", "8j", 0.2444, 0.3978, 0], ["Zn", "4a", 0, 0, 0.25], ["Ga", "4b", 0.5, 0, 0.25]], "relaxed_in": "r²SCAN", "starting_structure": "a calculated one from the Alexandria database"}, "ground_state": {"method": "r²SCAN", "program": "our DFT code", "energy_above_hull_meV_per_atom": 83, "magnetic_order": "none"}, "notes_on_the_results": {"notes": ["Within 1.5 eV of the Fermi level the density of states, per eV and atom and averaged over about 0.1 eV, is highest (0.58) at +0.75 eV. Within 1.5 eV of the Fermi level it is lowest (0.26) at −1.15 eV."]}, "run_times": {"this_property": ["Our DFT code, r²SCAN single point with density of states, 2 runs (12 atoms, 7×7×7 k-mesh, 12×12×12 k-mesh for the density of states): 49 to 50 s each on 16 vCPUs (AMD EPYC).", "Of these, the runs added for the analysis of the shells (methods run: r²SCAN) used 13 vCPU-minutes.", "Of these, the runs added for the analysis of the Fermi level (methods run: r²SCAN) used 13 vCPU-minutes.", "A calculation may also rest on runs that weren't added for it."]}}